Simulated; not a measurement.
{"property": "capture of carriers at a defect's level", "host": "β-Ga₂O₃", "formula": "Ga2O3", "space_group": "C2/m", "defect": "C on a site of O next to In on a site of Ga", "symbol": "C_O–In_Ga", "level": "(-1/-2)", "lies_on": "site 2 of Ga's 2 kinds (6 O at a mean 2.00 Å in the crystal) and site 2 of O's 3 kinds (4 Ga at a mean 2.01 Å in the crystal)", "method": "Every value is calculated by DFT, and not measured, in our plane-wave PAW DFT code. Each is under its method's name: the screened hybrid HSE06; DD-r²SCAN, which is r²SCAN with a share of 1/ε∞ = 0.265 of unscreened exact exchange; the middle-range hybrid HISS; or plain r²SCAN, whose gap is too narrow. The cell has 170 sites, on r²SCAN's lattice, with one mean-value k-point and smooth cutoffs centred on 510 eV (HSE06 and HISS) and 540 eV (DD-r²SCAN and r²SCAN). Each charge's start came from a search of many sites, shapes and spins in r²SCAN and HSE06, on an earlier build. HSE06 relaxed those starts. To find two states that a downhill path joins, one charge's structure is then given the other charge and relaxed. Each method relaxed both states at those spins, and followed each along the line through the minima, with closed shells kept unpolarised. Lower electronic states were searched for at both minima's structures, and not at the other points. The points take a looser SCF tolerance than the default, which moved a test's energy by under 0.2 meV. Where the carrier leaves its orbital on the defect, the difference of the two curves is extended as a straight line. Levels have Kumagai and Oba's correction (Phys. Rev. B 89, 195205), and count from that method's own band edges. The ions beyond the cell are added, as a second vibration that a point charge displaces, to the relaxation energies, Huang–Rhys factors, light, barriers and cross-sections. Cross-sections follow Alkauskas, Yan and Van de Walle (Phys. Rev. B 90, 075202), on each method's anharmonic curves. All take HSE06's electron–phonon coupling with the bands within 26 meV of the edge, uncorrected for the cell's charge, and a point charge's Sommerfeld factor at HSE06's harmonic mean mass. That analysis is by our own code. There is no spin–orbit coupling, dispersion term, vibrational entropy or narrowing of the gap by vibrations.", "lab_check": {"result": "This kind missed most of the marks that were set before it was compared with measurements. Only its levels passed. The figures are HSE06's, mostly for Si, Ge and GaN, and no gate oxide or silicon nitride was checked.", "levels": "Passed in HSE06 and DD-r²SCAN, and missed in the other two. 55 of 57 were found, and missed by 0.13 eV on average (10% of the gap), and by up to 0.67. DD-r²SCAN's missed by 0.13, HISS's by 0.18 and r²SCAN's by 0.28. Differences within a host missed by 0.14 eV, which is 90% of their mean size, though those over 0.2 eV had the right sign in 93% of pairs. The only three in oxides (Ga₂O₃ and ZnO) were all about 0.4 eV too shallow (34 to 71% of their depth). HSE06's gaps of GaN and AlN are 8% too narrow, and the other hybrids' 5 to 16% too wide. Oxides' gaps may be further off.", "relaxation_energies": "Missed. 20 were too large by 0.17 eV on average (53% of the measured mean), as an offset and not a factor, and the other hybrids' were larger still. In GaN about 0.07 eV of that comes from how the measured ones are defined. Changes within a host were good to 28%, and those over 0.1 eV had the right sign in 96% of pairs. Ten phonon energies were 37% too low, largely as they leave out the ions beyond the cell.", "light": "Missed. All 16 energies were too low, by 0.45 eV on average (17%; DD-r²SCAN's missed by 12% and HISS's by 11%) and by up to 1.3 in ZnO, though changes over 0.2 eV within a host all had the right sign. Ten widths in GaN were within 11% on average, but their order was unreliable.", "cross_sections": "Missed badly. 30 of 44 got a value. The 16 that release under three times their relaxation energy were off by a median factor of 10, and by up to 10⁵. The other 14 were off by a median factor of about 6,000, and by up to 10¹⁰ or more, nearly all too low, as were all 7 at attractive centres.", "barriers": "Missed. The cross-sections' own had a value for only 11, which missed by 0.02 eV on average, or as much as their size. Of the 16 classical barriers on the curves, 8 were under 0.1 eV, and the rest were 0.12 to 2.3 eV. So a high barrier or a small cross-section here doesn't show that the real capture is slow."}, "known_error": "A random sample, of 69 levels of 25 defects, was repeated in HSE06 in a cell about twice as large, at one k-point. In gaps over 2 eV the levels moved by 0.3% of the gap on average, the relaxation energies by 1.5% of their mean and the barriers by 5% of theirs. In narrower gaps those were 1.3%, 7% and 27%, the last mostly in a few cases. Cross-sections typically moved under twofold, but at worst by over 10⁵ (in Ge). By the later, fuller set of those repeats, about one in nine distances between the minima, and one in seven Huang–Rhys factors, moved by 10% or more. Searching 26 crossings in all coordinates changed their barriers by about 20% of their mean, and lowered 5 by over 0.1 eV. In a small cell, VASP's HSE06 repeated 172 sums of the two relaxation energies to 0.3% of their mean in the wider gaps, and to 0.5% in the narrower. In one more it ended in another electronic state, and was 55% higher. A barrier that rests on an extended curve is rough. Searching 61 defects again, with three times the random moves, found a lower state at 7 of their 183 stable charges (4%).", "definitions": "Q is the mass-weighted distance along the straight line from the higher charge's minimum (x = 0) to the lower's (x = 1). A charge's relaxation energy is its energy at the other's structure above its own minimum. Its phonon energy is from the cell's curvature along Q about that minimum, and its Huang–Rhys factor counts the phonons in its relaxation. A barrier on the curves is the least classical energy at which the two states meet, with the carrier at its band's edge. Tunnelling or a crossing off the line can make a real activation energy far lower, and a repulsive centre's field adds to it. Marcus's is (released − λ)²/4λ, for the mean relaxation energy λ, where the two are within twofold. A capture is inverted if it releases more than the final charge's relaxation energy. Light's energies are vertical ones, between the level and that band's edge. They're given where they lie in the gap and both charges keep the carrier on the defect, and don't show that it glows. A width is at half height, for a Gaussian. It takes one vibration along the line for all those in the cell, and so is narrower than they would give wherever soft and stiff ones both take part. A cross-section is for direct capture by many phonons alone, into one final structure, and is the coefficient over √(3kT/m), with the density-of-states mass. It leaves out capture through excited or hydrogen-like states, other vibrations, Auger capture and light, so a real one can be far larger. The carrier is taken to be in its band, though many oxides trap holes by themselves. A host's atom between the sites, with an empty site beside it, has sometimes just swung aside by about 1 Å, with its bonds whole. A small v is a vacancy.", "notes_with_values_in_HSE06_unless_they_name_another_method": ["In this host HSE06 traps a hole with no defect, about 0.24 eV from its band's edge. So a defect binds one only by as much as its level is deeper than that.", "Some of these results are doubtful; see the notes after them."], "band_gap_eV": {"HSE06": 4.21, "DD-r²SCAN": 5.54, "HISS": 5.39, "r²SCAN": 3.02}, "level_above_valence_band_eV": {"HSE06": 3.48, "DD-r²SCAN": 4.32, "HISS": 4.19, "r²SCAN": 2.72}, "distance_between_the_minima_u½Å": {"HSE06": 2.09, "DD-r²SCAN": 2.14, "HISS": 2.16, "r²SCAN": 2.02}, "longest_move_of_an_atom_Å": {"HSE06": 0.1, "DD-r²SCAN": 0.1, "HISS": 0.1, "r²SCAN": 0.1}, "part_of_each_relaxation_energy_from_ions_beyond_the_cell_eV": 0.3, "states": [{"charge": -1, "net_spin_μB": 1, "structure_in_HSE06": "One C lies on a 4-fold site of O, with 3 Ga at 1.90 to 2.00 Å and 1 In at 2.26 Å. One In lies on a 6-fold site of Ga, with 5 O at 2.09 to 2.24 Å and 1 C at 2.26 Å. Those two atoms are 2.26 Å apart.", "relaxation_energy_eV": {"HSE06": 0.94, "DD-r²SCAN": 1.01, "HISS": 1.04, "r²SCAN": 0.86}, "phonon_energy_meV": {"HSE06": 35, "DD-r²SCAN": 36, "HISS": 36, "r²SCAN": 34}, "Huang_Rhys_factor": {"HSE06": 22.0, "DD-r²SCAN": 23.0, "HISS": 24.0, "r²SCAN": 20.0}}, {"charge": -2, "net_spin_μB": 0, "structure_in_HSE06": "One C lies on a 4-fold site of O, with 3 Ga at 1.86 to 1.95 Å and 1 In at 2.11 Å. One In lies on a 6-fold site of Ga, with 1 C at 2.11 Å and 5 O at 2.13 to 2.30 Å. Those two atoms are 2.11 Å apart.", "relaxation_energy_eV": {"HSE06": 0.97, "DD-r²SCAN": 1.04, "HISS": 1.09, "r²SCAN": 0.89}, "phonon_energy_meV": {"HSE06": 37, "DD-r²SCAN": 38, "HISS": 39, "r²SCAN": 36}, "Huang_Rhys_factor": {"HSE06": 22.0, "DD-r²SCAN": 23.0, "HISS": 24.0, "r²SCAN": 20.0}}], "electron_capture": {"reaction": "C_O–In_Ga(-1) + e⁻ → C_O–In_Ga(-2)", "centre": "repulsive", "energy_released_eV": {"HSE06": 0.73, "DD-r²SCAN": 1.23, "HISS": 1.2, "r²SCAN": 0.3}, "barrier_on_the_curves_eV": {"HSE06": 0.01, "DD-r²SCAN": 0.01, "HISS": 0.0}, "Marcus's_barrier_eV": {"HSE06": 0.01, "DD-r²SCAN": 0.01, "HISS": 0.0, "r²SCAN": 0.09}, "emitted_light_eV": {"DD-r²SCAN": 0.18, "HISS": 0.11}, "absorbed_light_that_frees_the_carrier_eV": {"HSE06": 1.67, "DD-r²SCAN": 2.23, "HISS": 2.24, "r²SCAN": 1.16}, "doubts_on_the_cross_section": "The coupling along the line is very weak, as it is where symmetry forbids it, so other vibrations, or a band just past the edge, may carry the capture.", "direct_multiphonon_cross_section_at_300_K_cm²": {"HSE06": 1e-18, "DD-r²SCAN": 1.7e-18, "HISS": 1.9e-18, "r²SCAN": 4.2e-20}, "its_range_among_the_hybrids_in_decades": 0.3, "in_HSE06": {"coupling_eV_per_u½Å": 0.0036, "coupling_taken_at": "C_O–In_Ga(-2)", "Sommerfeld_factor_at_300_K": 0.029, "coefficient_at_300_K_cm³_per_s": 2.3e-11, "cross_section_cm²": {"150 K": 4e-19, "450 K": 1.5e-18}, "its_activation_energy_near_300_K_eV": 0.03}}, "hole_capture": {"reaction": "C_O–In_Ga(-2) + h⁺ → C_O–In_Ga(-1)", "centre": "attractive", "energy_released_eV": {"HSE06": 3.48, "DD-r²SCAN": 4.32, "HISS": 4.19, "r²SCAN": 2.72}, "barrier_rests_on_an_extended_curve_in": "DD-r²SCAN", "barrier_on_the_curves_eV": {"DD-r²SCAN": "over 2.5", "HISS": "over 2.5"}, "Marcus's_barrier_eV": {"HSE06": 1.66, "DD-r²SCAN": "over 2.5", "HISS": 2.3, "r²SCAN": 0.97}, "emitted_light_eV": {"HSE06": 2.54, "DD-r²SCAN": 3.31, "HISS": 3.15, "r²SCAN": 1.86}, "its_width_at_0_K_eV": {"HSE06": 0.5, "DD-r²SCAN": 0.52, "HISS": 0.53, "r²SCAN": 0.48}, "absorbed_light_that_frees_the_carrier_eV": {"DD-r²SCAN": 5.36, "HISS": 5.28}, "doubts_on_the_cross_section": "In HSE06 the capture releases over three times its relaxation energy, where one vibration gives far too little, and other routes usually take over. An attractive centre often captures much faster through its hydrogen-like states.", "direct_multiphonon_cross_section_at_300_K_cm²": {"HSE06": "under 1e-24", "DD-r²SCAN": "under 1e-24", "HISS": "under 1e-24", "r²SCAN": 1.6e-22}, "in_HSE06": {"coupling_eV_per_u½Å": 0.014, "coupling_taken_at": "C_O–In_Ga(-1)", "Sommerfeld_factor_at_300_K": 56.0}}, "agreement_between_methods": {"the_level_lies": {"in the gap's upper half": "HSE06, DD-r²SCAN, HISS and r²SCAN"}, "the_lower_barrier_on_the_curves_is": {"the electron's": "HSE06, DD-r²SCAN, HISS and r²SCAN"}, "the_electron's_capture_is": {"not inverted": "HSE06 and r²SCAN", "inverted": "DD-r²SCAN and HISS"}, "the_hole's_capture_is": {"inverted": "HSE06, DD-r²SCAN, HISS and r²SCAN"}, "range_of_λ_among_the_hybrids_as_percent_of_its_mean": 11}, "atoms_in_HSE06": {"orbital_that_takes_the_carrier": "By Löwdin's projections at x = 0.5 and one k-point, which can make like atoms differ, it has 55% on C1 (mostly p) and 11% on In1 (mostly s), and 1% on the half of the atoms that is furthest from the defect.", "bonds_and_near_distances_that_change_most_Å_from_-1_to_-2": ["C1–In1 2.261 → 2.105", "Ga2–O4 2.225 → 2.349", "O2–In1 2.102 → 2.176", "O7–Ga3 2.177 → 2.241", "Ga2–O6 2.315 → 2.377", "O5–Ga4 2.064 → 2.005"], "columns": "atom | place at x = 0, in Å from the defect's middle | move to x = 1, in Å | moments at x = 0 and 1, in μB | Bader charges likewise", "nearest_atoms": ["C1 | 0.08 0.83 -0.76 | -0.01 -0.05 0.06 | 0.53 0.00 | -1.35 -1.62", "In1 | -0.08 -0.83 0.76 | 0.05 0.03 -0.07 | 0.12 0.00 | 1.93 1.81", "Ga1 | 1.50 0.68 -2.00 | -0.05 0.00 0.06 | 0.04 0.00 | 1.77 1.73", "Ga2 | -1.73 0.63 -1.48 | 0.07 0.04 -0.03 | 0.03 0.00 | 1.87 1.81", "Ga3 | -0.03 2.17 0.72 | -0.03 -0.03 -0.04 | 0.04 0.00 | 1.91 1.86", "O1 | -0.40 -2.53 1.95 | 0.03 0.03 -0.03 | 0.00 0.00 | -1.33 -1.33", "O2 | -0.49 0.79 2.04 | -0.05 0.01 0.03 | 0.02 0.00 | -1.33 -1.35", "O3 | 2.00 -0.86 1.09 | 0.06 -0.03 0.08 | 0.03 0.00 | -1.33 -1.35", "O4 | -2.07 -0.99 0.00 | -0.03 -0.08 0.00 | 0.02 0.00 | -1.34 -1.36", "O5 | 0.12 -2.48 -0.73 | 0.00 -0.10 -0.03 | 0.03 0.00 | -1.34 -1.35", "O6 | -1.99 2.34 0.05 | -0.03 0.07 0.01 | 0.02 0.00 | -1.35 -1.36", "O7 | 0.14 3.79 -0.73 | -0.01 0.07 -0.03 | 0.03 0.00 | -1.34 -1.35", "Ga4 | -0.02 -3.95 0.71 | 0.01 0.01 -0.01 | 0.00 0.00 | 2.05 2.05"]}, "curves_in_HSE06": {"columns": "x | Q in u½Å | the cell's energy in eV above its own minimum, of C_O–In_Ga(-1) | of C_O–In_Ga(-2). Brackets mark a point that the curve leaves out, as one charge's electrons are changing their state there or before it, and a dash one that wasn't obtained.", "points": ["-2.05 | -4.28 | 2.592 | (4.908)", "-1.50 | -3.12 | 1.395 | (3.670)", "-0.97 | -2.03 | 0.597 | 2.481", "-0.47 | -0.98 | 0.139 | 1.423", "0.00 | 0.00 | 0.000 | 0.677", "0.25 | 0.52 | 0.040 | 0.386", "0.50 | 1.04 | 0.160 | 0.173", "0.75 | 1.56 | 0.360 | 0.044", "1.00 | 2.09 | 0.641 | 0.000", "1.45 | 3.02 | 1.346 | 0.146", "1.90 | 3.97 | 2.333 | 0.609", "2.36 | 4.92 | 3.585 | 1.410", "2.83 | 5.90 | (5.152) | 2.613"]}, "host_crystal": {"primitive_cell_Å": ["0.0000 3.0398 0.0000", "-1.3888 0.0000 5.6410", "6.1283 -1.5199 0.0022"], "supercell_matrix": [[-2, -2, -1], [-4, 1, 0], [1, -1, -2]], "nearest_image_Å": 12.6, "means_over_directions_in_r²SCAN": {"optical_permittivity": 3.78, "static_permittivity": 11.0, "mean_longitudinal_optical_phonon_meV": 80}, "masses_of_one_band_and_valley_in_HSE06": {"electron": {"density_of_states": 0.27, "harmonic_mean": 0.27}, "hole": {"density_of_states": 3.7, "harmonic_mean": 3.6}}}, "notes_on_the_results": {"notes_with_values_in_HSE06_unless_they_name_another_method": ["This C_O–In_Ga(-1) lies 0.29 eV above the lowest that was found at that charge, which lies on site 2 of Ga's 2 kinds (6 O at a mean 2.00 Å in the crystal) and site 3 of O's 3 kinds (3 Ga at a mean 1.87 Å in the crystal). The level between the two charges' lowest states, which needs a change of site, is at 3.77 eV from the valence band's edge.", "In the search for starts this pair at -1 and -2 lay above its separated parts at every Fermi level, so there it isn't bound, and would last only while they can't move."]}, "run_times": ["HSE06 relaxation and search for lower electronic states in our DFT code, 4 runs (170 atoms): 22 to 33 s each on one H100.", "HSE06 in our DFT code: both charges' relaxations, the points of both curves, and the searches for lower electronic states (170 atoms): 214 s on one H100.", "HSE06 relaxation of the perfect supercell, and band edges in the primitive cell, in our DFT code (170 atoms): 19 s on one H200.", "HSE06 electron–phonon couplings with the band edges in our DFT code (170 atoms): 152 s on one H100.", "DD-r²SCAN in our DFT code: both charges' relaxations, the points of both curves, and the searches for lower electronic states (170 atoms): 290 s on one H100.", "DD-r²SCAN relaxation of the perfect supercell, and band edges in the primitive cell, in our DFT code (170 atoms): 17 s on one H200.", "HISS in our DFT code: both charges' relaxations, the points of both curves, and the searches for lower electronic states (170 atoms): 294 s on one H100.", "HISS relaxation of the perfect supercell, and band edges in the primitive cell, in our DFT code (170 atoms): 51 s on one H200.", "r²SCAN in our DFT code: both charges' relaxations, the points of both curves, and the searches for lower electronic states (170 atoms): 852 s on 32 vCPUs (Intel Xeon 6975P-C).", "r²SCAN relaxation of the perfect supercell, and band edges in the primitive cell, in our DFT code (170 atoms): 20 s on 32 vCPUs (AMD EPYC)."]}